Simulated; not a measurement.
{"formula": "K2AgSb3O9", "space_group": "Pn-3", "property": "point defect", "of": {"defect": "Ho on Ag's site"}, "method": {"name": "r²SCAN supercell at one k-point, searched from several starting structures in PBEsol, relaxed in VASP, given its energies by single points in our DFT code, corrected for its size, and set against HSE06's band edges, with the 4f electrons of Ho held in the core, as many as Ho³⁺ has", "program": "VASP 6.6.1 for the supercells' structures, with our DFT code for their energies, our DFT code for the band edges and the permittivity, and pydefect 0.10.1 for the correction", "known_error": "This sort of defect wasn't checked systematically, but donors' levels deeper than 0.1 eV were 0.4 eV from measured ones on average, and anion vacancies' 0.6 eV; any level at which the 4f shell of Ho gains or loses an electron is missing, and so is any charge that needs one; formation energies were 0.5 eV off for Schottky and Frenkel pairs, nearly all in halides, and a like calculation of neutral oxygen vacancies was 0.8 eV off. All those tests but the oxygen vacancies' had VASP's energies for the supercells, and not our DFT code's. The cells weren't relaxed again in our DFT code, which would usually change the energies only slightly."}, "notes": ["Charges from +2 to 0 were calculated, in a supercell of 60 atoms whose images lie 9.5 Å apart. There, at one mean-value k-point, away from Γ, VASP relaxed nine defect structures with PBEsol, and then, with r²SCAN, the best at each charge that the defect held. A relaxation stops, often at its first step in the second functional, once it is predicted to gain under 4 meV more in the first or 8 meV in the second, and that gain is counted. One that runs out of steps may have up to 50 meV left. The size correction (after Kumagai and Oba) uses a static permittivity of 9.4.", "The remaining notes are on the crystal's structure and ground state.", "r²SCAN puts Cu's and Ag's filled d levels too high, so such a compound's gap is typically 0.8 to 1.5 eV too narrow, and can close.", "With spin–orbit coupling a gap in r²SCAN is usually too narrow, so it needn't be nearer the real one than the gap without."], "caution": "Some of these results are doubtful; see the notes after them.", "values": {"host_band_gap_eV": 2.92, "stable_charges": [2, 1, 0], "further_charges_may_be_stable": true, "transition_levels": [{"charges": "+2/+1", "above_valence_band_eV": 2.71, "below_conduction_band_eV": 0.21, "kind": "shallow donor"}, {"charges": "+1/0", "above_valence_band_eV": 2.86, "below_conduction_band_eV": 0.05, "kind": "shallow donor"}], "formation_energy_with_fermi_level_at_valence_band_top_eV": {"+2": -1.47, "+1": 1.23, "0": 4.09}, "formation_energy_with_fermi_level_in_mid_gap_eV": 1.44, "growth_for_these_energies": {"favours_the_defect": "most", "chemical_potentials_from_elements_at_0_K_eV": {"Ho": -8.99, "Ag": 0.0}, "in_equilibrium_with": ["elemental Ag", "solid KSbO₃ from the Materials Project", "solid HoSbO₄ from the Materials Project", "solid KSb₅O₁₃ from the Materials Project"]}}, "structure": {"origin_choice": 2, "cell": {"a": 9.528}, "sites": [["K", "8e", 0.3976, 0.3976, 0.3976], ["Ag", "4b", 0, 0, 0], ["Sb", "12g", 0.0912, 0.75, 0.25], ["O", "12f", 0.612, 0.25, 0.25], ["O", "24h", 0.0393, 0.0897, 0.7506]], "relaxed_in": "r²SCAN", "starting_structure": "a guess, made by putting other elements into another crystal's structure, and relaxing or resizing it with learned potentials"}, "ground_state": {"method": "r²SCAN", "program": "our DFT code", "energy_above_hull_meV_per_atom": 0, "magnetic_order": "none"}, "notes_on_the_results": {"notes": ["Aligned by the mean electrostatic potential, HSE06's valence-band top lies 0.93 eV below r²SCAN's, and its conduction-band bottom 0.31 eV above r²SCAN's, whose gap is 1.67 eV with the supercell's settings. These values leave out spin–orbit coupling, which narrows the ground state's gap by 0.10 eV. Unless it is said below, a deep level stays put while those edges move, so its depth changes by that edge's shift.", "The formation energies and levels are from single points in our DFT code with r²SCAN, at the same k-point, on the structures that VASP relaxed: the perfect cell's and the defect's at a charge of +2. The elements' energies are our DFT code's too, as the chemical potentials are. The structures, the spins, the orbitals that decide which states count and the band masses are VASP's. So are r²SCAN's own gap and band edges above. Our DFT code holds the 4f electrons of Ho in the core too, with an f projector that was set by agreement with VASP.", "The level (+2/+1) is shallow: no deeper state of its electron was found by a search that began in PBEsol, and a hydrogen-like model with a calculated band mass of 0.35 free-electron masses binds it by roughly 0.21 eV. The level (+1/0) is shallow: no deeper state of its electron was found by a search that began in PBEsol, and a hydrogen-like model with a calculated band mass of 0.35 free-electron masses binds it by roughly 0.054 eV.", "At a charge of +2, it has 6 O at 2.37 Å, where Ag had 6 O at 2.55 Å.", "The 4f electrons of Ho are held in the core, so any band edge, level or trapping that they would bring is left out. No run was made at a negative charge, since the search stops where PBEsol shows no level of the defect's own for more electrons, so such a state isn't ruled out.", "O₂ is taken as no richer than at 1000 K and 1 bar, and all else is at 0 K. With the Fermi level less than 0.74 eV above the valence-band top its energy is below zero, so it would form until it had pushed the Fermi level back.", "Only the nearest neighbours are listed, so longer bonds may be left out. HSE06 often makes so wide a gap too narrow, by a few tenths of an eV or, in the widest, by over 2 eV, so levels may lie further from one edge or both than is given, and one just inside the true gap may be missed. The edges' error also passes into the formation energies of charged states, and of those with a shallow or localised carrier.", "The remaining notes are on the crystal's structure and ground state.", "The ground state's band edges weren't searched for again with spin–orbit coupling, so its gap with that may be too wide."]}, "run_times": {"this_property": ["Our DFT code, r²SCAN single point (60 atoms, 3×3×3 k-mesh): 11 s on 16 vCPUs (Intel Xeon).", "Our DFT code, HSE06 single point (60 atoms, 2×2×2 k-mesh): 3.0 min on 32 vCPUs (Intel Xeon).", "Our DFT code, r²SCAN single point with band energies (60 atoms, 3×3×3 k-mesh, bands at 4 k-points): 13 s on 16 vCPUs (Intel Xeon).", "Our DFT code, r²SCAN DFPT Γ-point phonons, permittivity and Born charges with their ground state (60 atoms, 3×3×3 k-mesh, further k-points of its own for the field's response): 6.6 min on 16 vCPUs (Intel Xeon).", "pydefect, finite-size charge corrections, 7 runs: 2 to 3 s each on 4 vCPUs (Intel Xeon), summing to 15 s.", "Our DFT code, r²SCAN single point (60 atoms, 1 k-point, charged cell): 68 s on 16 vCPUs (Intel Xeon).", "Our DFT code, r²SCAN single point (60 atoms, 1 k-point): 13 s on 4 vCPUs (Intel Xeon).", "Its runs, timed or not, include those on the perfect crystal, and any on an element, but not those behind its hull of competing phases."]}}